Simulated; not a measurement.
{"film": "amorphous InGaZnO₄ of low density (5.53 g/cm³)", "defect": "an oxygen vacancy", "method": "Plane-wave PAW DFT in VASP 6.6.1, with the potentials In_d, Ga_d_GW, Zn, O and H, at 450 eV, in a periodic amorphous cell of about 72 metal atoms, made self-consistent at the one k-point (¼, ¼, ¼). Each run begins with a rough one in PBEsol, which in a charged cell gives a BRMIX warning, as it starts from neutral atoms. Every run is a single point at a structure that r²SCAN relaxed in our DFT code, in a cell that a learned potential had quenched. A defect's structure is a minimum from a search about one site. It needn't be the lowest there, nor its charge the stable one. The cell has one defect for about 100 O, and a uniform background cancels any charge. Its O are matched to the perfect film's by the least movement, which also names any vacant site, and a distance from the defect is from the nearest of that site and its H. r²SCAN and LAK are meta-GGAs, and HSE06 is a screened hybrid. A hyperfine coupling, as ESR or ENDOR sees it, is between the cell's one unpaired electron and a nucleus, with the atoms at rest, scalar relativity and no spin–orbit coupling. It has an isotropic (Fermi contact) part and a dipolar one, and its principal values include both. The core's polarisation is included for O, and left out for the metals. The nuclear g-factors are 5.586 for ¹H, −0.758 for ¹⁷O, 1.231 for ¹¹⁵In, 1.344 for ⁶⁹Ga and 0.350 for ⁶⁷Zn, from PySCF's table. An atom's spin is that within its own sphere, so the atoms' spins add up to less than one, and H's small sphere holds only about 37% of a neutral H atom's. The spread is the share of the atoms over which the spin lies, by the participation ratio of their spins' sizes. The pattern's standard deviation is that in field of all the ESR lines together, resolved splittings included, from the couplings of all the cell's In, Ga and H, taken as those isotopes, over all directions, at a g of 2 and in a much greater field. It isn't one line's width, and where one nucleus gives most of it, ESR may see separate lines. In, Ga and Zn count as bonded to O within 2.65, 2.35 and 2.5 Å, and to H within 2.45, 2.2 and 2.25, and H to O within 1.3.", "film's_making": "The film is modelled by 8 cubic, periodic and stoichiometric cells of 168 atoms, with no surface and no hydrogen of their own. A learned potential cooled each from a melt, at 10 K/ps from 1,900 to 700 K, in a swollen box that it then released, which left it less dense, with wider voids. r²SCAN relaxed the cells to zero pressure, though a cube keeps a shear stress of about 1 GPa, and aged them: it put a vacancy (neutral, and +2) or a proton at each O, or a hydride beside each metal atom, relaxed, undid that and relaxed again, and kept any form that was over 0.04 eV lower with no O–O or metal–metal bond. A wider search can still find lower ones. A sputtered or ALD film isn't made so, and its structure may differ.", "known_errors": "Such a form is almost never the stable one, and many sites have none. Of about 2,100, 99% lay over the mean of the two neighbouring charges in HSE06, and a neutral H atom by 1.7 to 3.2 eV. In eight small radicals in r²SCAN, each element's largest principal values were on average within 3% of those of PySCF with all electrons. In another, whose spin lies in a p orbital of O, r²SCAN's isotropic part there was 50% too large, and HSE06's 4%. At a Zn with spin in its d shell, the core's term that is left out can exceed the isotropic coupling. In six defects' cells in r²SCAN, four k-points moved the largest isotropic coupling by at most 3%, though in three the gap closed, so a larger cell, which wasn't tried, might not hold the electron so. LAK's and HSE06's values are at r²SCAN's structure, and would differ at their own. No second code has repeated a film.", "lab_check": "Against the largest principal values at ten nuclei, of interstitial Zn in ZnSe, H in CaF₂, muonium in MgO and the radicals ZnH, GaO and InO, HSE06's median miss was 5%, with eight within 30%, which passes our bars of 15% and three quarters. r²SCAN's was 5%, and LAK's 6%. But the only Ga and In among them, in GaO and InO, were 46 and 68% too small in HSE06, 30 and 44% in r²SCAN, and 10 and 12% in LAK. We found no measured coupling of a vacancy, or in a film.", "series": "Hyperfine couplings: oxygen vacancies in amorphous InGaZnO₄ of low density (5.53 g/cm³)", "cell": {"name": "cell 4, site 141", "atoms_with_no_defect": "In24 Ga24 Zn24 O96", "side_Å": 13.16, "film's_density_g/cm³": 5.53}, "charge": "+1", "metals_about_the_vacant_site_in_the_perfect_film": "InGaZn", "atoms_within_4_Å_of_the_defect_or_described_below,_by_their_numbers_in_this_cell,_xyz_in_Å": "the vacant site: 0.00 0.00 0.00; Ga 26: -0.60 0.95 -1.48; In 7: -1.18 -1.28 1.17; O 119: -0.76 2.43 -0.44; Zn 49: -0.90 2.15 1.42; O 115: 0.46 -2.56 0.93; Zn 52: 2.07 0.90 1.59; O 84: -1.40 0.49 2.39; O 118: 0.82 0.72 -2.63; O 159: -2.90 -1.46 0.06; O 140: 2.78 -0.77 1.51; O 89: -2.07 0.66 -2.52; O 106: 0.45 -2.72 -1.93; O 98: 0.93 2.33 2.25; Zn 55: 1.24 -1.17 -2.98; O 104: 2.77 2.07 0.25; Ga 41: 1.24 -3.48 -0.47; O 144: 0.43 -1.23 3.49; In 10: 1.88 -2.39 2.52; Zn 71: -1.06 4.28 -1.05; Ga 43: 0.97 1.85 -4.15", "about_this_form": ["In r²SCAN this form's highest filled level lies over the conduction edge or within 0.6 eV of it, so in a larger cell the band may take its electrons."], "electrons": "one more than O²⁻, OH⁻, H⁻ and H₂ need", "spin's_spread": {"r²SCAN": 0.063, "LAK": 0.064, "HSE06": 0.053}, "atom_with_the_most_spin_in_its_sphere": {"r²SCAN": "Ga 26", "LAK": "Ga 26", "HSE06": "Ga 26"}, "nuclei,_which_are_any_H_and_the_atoms_with_the_most_spin_or_contact_density": [{"nucleus": "⁶⁹Ga of atom 26", "neighbours": "O at 1.81, 1.82 and 1.85 Å; nearest metal Zn at 3.15 Å", "from_the_defect_Å": 1.86, "in_the_perfect_film": "O at 1.83, 1.83, 1.85 and 1.86 Å; nearest metal Zn at 2.99 Å", "moved_from_there_Å": 0.09, "spin_in_s,_p_and_d": {"r²SCAN": "0.053 0.063 0.011", "LAK": "0.053 0.062 0.010", "HSE06": "0.054 0.066 0.013"}, "isotropic_coupling_MHz": {"r²SCAN": 1020, "LAK": 1041, "HSE06": 1022}, "principal_values_MHz": {"r²SCAN": [974, 977, 1110], "LAK": [990, 993, 1139], "HSE06": [974, 977, 1116]}}, {"nucleus": "¹¹⁵In of atom 7", "neighbours": "O at 2.05, 2.09, 2.16 and 2.21 Å; nearest metal Ga at 3.13 Å", "from_the_defect_Å": 2.09, "in_the_perfect_film": "O at 2.07, 2.10, 2.13, 2.21 and 2.23 Å; nearest metal Ga at 3.09 Å", "moved_from_there_Å": 0.08, "spin_in_s,_p_and_d": {"r²SCAN": "0.031 0.021 0.008", "LAK": "0.029 0.021 0.008", "HSE06": "0.037 0.023 0.009"}, "isotropic_coupling_MHz": {"r²SCAN": 943, "LAK": 844, "HSE06": 1033}, "principal_values_MHz": {"r²SCAN": [912, 915, 1003], "LAK": [809, 812, 910], "HSE06": [996, 1000, 1103]}}, {"nucleus": "¹⁷O of atom 159", "neighbours_(and_how_many_O_each_metal_has)": "In at 2.05 Å (4 O), In at 2.21 Å (5 O), In at 2.22 Å (5 O)", "from_the_defect_Å": 3.24, "in_the_perfect_film": "In at 2.07 Å (5 O), In at 2.19 Å (5 O), In at 2.22 Å (5 O)", "moved_from_there_Å": 0.04, "spin_in_s,_p_and_d": {"r²SCAN": "0.004 0.054 0.000", "LAK": "0.004 0.059 0.000", "HSE06": "0.005 0.053 0.000"}, "isotropic_coupling_MHz": {"r²SCAN": -37.4, "LAK": -38.9, "HSE06": -39.1}, "principal_values_MHz": {"r²SCAN": [-26.8, -27.2, -58.1], "LAK": [-28.2, -29.0, -59.5], "HSE06": [-28.2, -28.6, -60.4]}}, {"nucleus": "¹⁷O of atom 119", "neighbours_(and_how_many_O_each_metal_has)": "Ga at 1.81 Å (3 O), Zn at 1.89 Å (4 O), Zn at 1.97 Å (5 O)", "from_the_defect_Å": 2.59, "in_the_perfect_film": "Ga at 1.83 Å (4 O), Zn at 1.88 Å (4 O), Zn at 1.90 Å (5 O)", "moved_from_there_Å": 0.19, "spin_in_s,_p_and_d": {"r²SCAN": "0.007 0.050 0.000", "LAK": "0.007 0.056 0.000", "HSE06": "0.008 0.049 0.000"}, "isotropic_coupling_MHz": {"r²SCAN": -66.3, "LAK": -68.1, "HSE06": -67.5}, "principal_values_MHz": {"r²SCAN": [-56.0, -56.3, -86.5], "LAK": [-57.9, -58.2, -88.2], "HSE06": [-56.9, -57.5, -88.3]}}, {"nucleus": "⁶⁷Zn of atom 71", "neighbours": "O at 1.94, 1.97, 2.04, 2.18 and 2.26 Å; nearest metal Zn at 2.81 Å", "from_the_defect_Å": 4.53, "in_the_perfect_film": "O at 1.90, 1.93, 2.03, 2.22 and 2.27 Å; nearest metal Zn at 2.77 Å", "moved_from_there_Å": 0.09, "spin_in_s,_p_and_d": {"r²SCAN": "0.006 0.004 0.002", "LAK": "0.006 0.004 0.002", "HSE06": "0.006 0.004 0.001"}, "isotropic_coupling_MHz": {"r²SCAN": 25.9, "LAK": 24.6, "HSE06": 23.7}, "principal_values_MHz": {"r²SCAN": [24.7, 25.3, 27.6], "LAK": [23.5, 24.0, 26.5], "HSE06": [22.7, 23.0, 25.4]}}, {"nucleus": "⁶⁹Ga of atom 43", "neighbours": "O at 1.84, 1.87, 1.88 and 1.90 Å; nearest metal Zn at 3.21 Å", "from_the_defect_Å": 4.65, "in_the_perfect_film": "O at 1.84, 1.87, 1.87 and 1.87 Å; nearest metal Zn at 3.19 Å", "moved_from_there_Å": 0.04, "spin_in_s,_p_and_d": {"r²SCAN": "0.004 0.003 0.001", "LAK": "0.004 0.003 0.001", "HSE06": "0.004 0.003 0.001"}, "isotropic_coupling_MHz": {"r²SCAN": 85.8, "LAK": 79.5, "HSE06": 72.3}, "principal_values_MHz": {"r²SCAN": [83.7, 83.9, 89.8], "LAK": [77.0, 77.3, 84.3], "HSE06": [70.2, 70.4, 76.4]}}], "ESR_pattern's_standard_deviation_mT": {"whole": {"r²SCAN": 106.0, "LAK": 96.7, "HSE06": 114.1}, "without_the_nucleus_that_adds_most": {"r²SCAN": 43.0, "LAK": 42.9, "HSE06": 42.0}}, "run_times": ["r²SCAN single point with spin, and hyperfine couplings, in VASP (167 atoms): 2,642 s on 16 vCPUs (AMD EPYC).", "LAK single point with spin, and hyperfine couplings, in VASP (167 atoms): 1,959 s on 16 vCPUs (AMD EPYC).", "HSE06 single point with spin, and hyperfine couplings, in VASP (167 atoms): 3,075 s on 32 vCPUs (Intel Xeon)."]}